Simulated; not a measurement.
{"formula": "ScFeGe2", "space_group": "Pbam", "property": "Bader charges", "method": {"name": "r²SCAN, with Bader's analysis of the density", "program": "our DFT code", "known_error": "In our tests on over 100 crystals, our DFT code's and VASP's mean charges of an element differed by 0.01 e in the median, and by about 0.3 e at most, in perchlorates, where our DFT code's match a calculation with all the electrons."}, "notes": ["Sites are numbered by element in the order of the structure's list, and are given only where an element's atoms differ by 0.05 e or more.", "A Bader charge is not an oxidation state: in a salt it's usually smaller, and in an alloy it also counts how the atoms share the space.", "Our own script averages the atoms' charges, and gives any maximum of the density on a bond between two like atoms of a non-metal or metalloid to those atoms.", "Electrons between the atoms, as in an electride, count as an atom's unless the density has a maximum there.", "The remaining notes are on the crystal's structure and ground state.", "r²SCAN puts the magnetic metals Cr, Fe and Co too low in energy beside many of their compounds, so one that has been made can seem unstable, most of all where that element is among its competing phases.", "r²SCAN can give a metal moments that are too large, or that the real one lacks, and can choose the wrong order."], "structure": {"cell": {"a": 9.292, "b": 10.079, "c": 8.049}, "sites": [["Sc", "4g", 0.1655, 0.18, 0], ["Sc", "8i", 0.1705, 0.4541, 0.2427], ["Fe", "4e", 0, 0, 0.2457], ["Fe", "8i", 0.0822, 0.754, 0.2492], ["Ge", "4g", 0.0407, 0.622, 0], ["Ge", "4g", 0.1327, 0.9002, 0], ["Ge", "4h", 0.0434, 0.623, 0.5], ["Ge", "4h", 0.1275, 0.9065, 0.5], ["Ge", "8i", 0.1675, 0.1825, 0.3449]], "relaxed_in": "r²SCAN", "starting_structure": "a calculated one from the Materials Project"}, "values": {"mean_charges_e": {"Sc": 1.5, "Fe": 0.02, "Ge": -0.76}, "charges_of_unlike_sites_e": {"Ge1": -1.21, "Ge2": -1.1, "Ge3": -0.61, "Ge4": -0.39, "Ge5": -0.63}, "mean_basin_volumes_Å3": {"Sc": 11.0, "Fe": 12.8, "Ge": 19.5}}, "ground_state": {"method": "r²SCAN", "program": "our DFT code", "energy_above_hull_meV_per_atom": 9, "magnetic_order": "antiferromagnetic"}, "run_times": {"this_property": ["Our DFT code, r²SCAN single point with Bader charges (48 atoms, 120 k-points, spin-polarised): 12 min on 16 vCPUs (AMD EPYC)."]}}